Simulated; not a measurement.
{"material": "amorphous Hf₂Lu₂O₇ on 4H-SiC", "family": "amorphous insulators on GaN and silicon carbide", "design": {"channel": "4H-SiC", "host": "Hf", "guest": "Lu", "share": 0.5, "nitrogen": 0}, "what": "one periodic stack of amorphous Hf₂Lu₂O₇ and 4H-SiC(0001), with two interfaces", "formula": "Hf16Lu16C120H24O68Si120", "method": "Quenched from the melt with the learned potential PET-MAD, and partly relaxed in r²SCAN with the channel's inner planes held. The barriers use this stack's line-up, HSE06 edges for the channel, and dielectric-dependent PBE0 edges for the vibrating glass. The channel is two mirrored halves, whose backs are capped with hydrogen and face each other across a gap.", "check_against_measurements": {"summary": "Barriers for holes were compared with 18 photoemission values from three groups, mostly of simple oxides on GaN. A change of insulator within one group's values was 0.63 eV off, against 1.03 eV for predicting no change, but among the metal oxides alone it was hardly better than predicting no change. Barriers for electrons failed the same check (1.6 eV off, no better than no change), and oxynitrides, the interface's own dipole and the other properties are unchecked.", "properties": {"barrier for holes": {"bar": "missed, with an error in a change of 0.63 eV, where 0.5 was allowed and predicting no change gives 1.03", "least_change_taken_as_resolved": "0.65 eV"}}, "failed": {"barrier for electrons": "an error in a change of 1.63 eV, against a bar of 0.50 and 1.60 for predicting no change"}}, "known_limit": "Against 12 measured cases on GaN and SiC, ten of this method's conduction edges were within about 0.8 eV, as often high as low. MgO's was about 3 eV too low, and that of an oxide of Al and Ti 1.5 eV too high. So a change in the barrier for electrons between insulators was no better than predicting none.", "caveats": ["By our own rule, a cell is partly crystallised if its cations' strongest Bragg peak is over half a perfect crystal's. Glassy ones have 0.15 to 0.4 of it, and some lie between.", "The hybrid's gaps of these glasses can miss those of real films by about 2 eV either way. Silica's is 9.9 eV against a measured 8.9 (Afanas'ev and Stesmans, 2000), and MgO's barriers on GaN are 2.3 eV for holes and 0.1 for electrons, against a measured 1.2 and 2.8 (Supardan and colleagues, 2019)."], "against_photoemission": "This very pair wasn't compared. In the check's Al₂Hf₂O₇ on 4H-SiC, the insulator's conduction edge over the channel's valence edge is 0.24 eV below one group's measured value, and the barrier for holes is 1.01 eV above one group's measured value. In the check's HfO₂ on 4H-SiC, the insulator's conduction edge over the channel's valence edge is 0.23 eV above one group's measured value, and the barrier for holes is 0.57 eV above one group's measured value. This design may miss by another amount.", "quench_ps": 14.1, "partly_crystallised": false, "strongest_bragg_peak_of_the_cations": 0.302, "barriers_ev": {"electrons": 0.265, "holes": 2.628}, "r2scan_gap_at_one_k_point_ev": 2.418, "largest_force_left_ev_angstrom": 0.038, "structure_from_learned_potential": {"lattice_angstrom": [[9.228, 5.328, 0.0], [-9.228, 5.328, 0.0], [0.0, 0.0, 43.807]], "sites_fractional": [["Si", 0.9982, 0.49, 0.6246], ["Si", 0.1692, 0.8362, 0.6243], ["Si", 0.9971, 0.9957, 0.6271], ["Si", 0.166, 0.3329, 0.6266], ["Si", 0.3314, 0.6649, 0.6273], ["Si", 0.3344, 0.1672, 0.6256], ["Si", 0.4962, 0.4982, 0.6266], ["Si", 0.6622, 0.8298, 0.6263], ["Si", 0.5021, 0.0011, 0.6265], ["Si", 0.6677, 0.3309, 0.6264], ["Si", 0.8284, 0.6653, 0.6249], ["Si", 0.8331, 0.1629, 0.628], ["C", 0.1643, 0.6644, 0.612], ["C", 0.3363, 0.002, 0.6113], ["C", 0.1653, 0.164, 0.6125], ["C", 0.3313, 0.4994, 0.6115], ["C", 0.4978, 0.8329, 0.6119], ["C", 0.5009, 0.3329, 0.6119], ["C", 0.6627, 0.6644, 0.6114], ["C", 0.8316, 0.9963, 0.6125], ["C", 0.668, 0.1652, 0.6118], ["C", 0.833, 0.4986, 0.6118], ["C", 0.9988, 0.8318, 0.6111], ["C", 0.9985, 0.3266, 0.611], ["Si", 0.1663, 0.666, 0.5684], ["Si", 0.3343, 0.0007, 0.568], ["Si", 0.1662, 0.1662, 0.5687], ["Si", 0.3329, 0.5001, 0.5685], ["Si", 0.4997, 0.8333, 0.5686], ["Si", 0.5001, 0.3333, 0.5685], ["Si", 0.6656, 0.6663, 0.5682], ["Si", 0.8331, 0.9996, 0.5689], ["Si", 0.667, 0.1662, 0.5686], ["Si", 0.8331, 0.4997, 0.5683], ["Si", 0.9996, 0.8333, 0.5681], ["Si", 0.9997, 0.3318, 0.5682], ["C", 0.1667, 0.5, 0.5538], ["C", 0.3333, 0.8333, 0.5538], ["C", 0.1667, 1.0, 0.5538], ["C", 0.3333, 0.3333, 0.5538], ["C", 0.5, 0.6667, 0.5538], ["C", 0.5, 0.1667, 0.5538], ["C", 0.6667, 0.5, 0.5538], ["C", 0.8333, 0.8333, 0.5538], ["C", 0.6667, 1.0, 0.5538], ["C", 0.8333, 0.3333, 0.5538], ["C", 0.0, 0.6667, 0.5538], ["C", 0.0, 0.1667, 0.5538], ["Si", 0.1667, 0.5, 0.5106], ["Si", 0.3333, 0.8333, 0.5106], ["Si", 0.1667, 1.0, 0.5106], ["Si", 0.3333, 0.3333, 0.5106], ["Si", 0.5, 0.6667, 0.5106], ["Si", 0.5, 0.1667, 0.5106], ["Si", 0.6667, 0.5, 0.5106], ["Si", 0.8333, 0.8333, 0.5106], ["Si", 0.6667, 1.0, 0.5106], ["Si", 0.8333, 0.3333, 0.5106], ["Si", 0.0, 0.6667, 0.5106], ["Si", 0.0, 0.1667, 0.5106], ["C", 0.1667, 0.6667, 0.4962], ["C", 0.3333, 0.0, 0.4962], ["C", 0.1667, 0.1667, 0.4962], ["C", 0.3333, 0.5, 0.4962], ["C", 0.5, 0.8333, 0.4962], ["C", 0.5, 0.3333, 0.4962], ["C", 0.6667, 0.6667, 0.4962], ["C", 0.8333, 0.0, 0.4962], ["C", 0.6667, 0.1667, 0.4962], ["C", 0.8333, 0.5, 0.4962], ["C", 0.0, 0.8333, 0.4962], ["C", 0.0, 0.3333, 0.4962], ["Si", 0.1667, 0.6667, 0.4531], ["Si", 0.3333, 0.0, 0.4531], ["Si", 0.1667, 0.1667, 0.4531], ["Si", 0.3333, 0.5, 0.4531], ["Si", 0.5, 0.8333, 0.4531], ["Si", 0.5, 0.3333, 0.4531], ["Si", 0.6667, 0.6667, 0.4531], ["Si", 0.8333, 0.0, 0.4531], ["Si", 0.6667, 0.1667, 0.4531], ["Si", 0.8333, 0.5, 0.4531], ["Si", 0.0, 0.8333, 0.4531], ["Si", 0.0, 0.3333, 0.4531], ["C", 1.0, 0.5, 0.4389], ["C", 0.1667, 0.8333, 0.4389], ["C", 0.0, 0.0, 0.4389], ["C", 0.1667, 0.3333, 0.4389], ["C", 0.3333, 0.6667, 0.4389], ["C", 0.3333, 0.1667, 0.4389], ["C", 0.5, 0.5, 0.4389], ["C", 0.6667, 0.8333, 0.4389], ["C", 0.5, 1.0, 0.4389], ["C", 0.6667, 0.3333, 0.4389], ["C", 0.8333, 0.6667, 0.4389], ["C", 0.8333, 0.1667, 0.4389], ["Si", 1.0, 0.5, 0.3957], ["Si", 0.1667, 0.8333, 0.3957], ["Si", 0.0, 0.0, 0.3957], ["Si", 0.1667, 0.3333, 0.3957], ["Si", 0.3333, 0.6667, 0.3957], ["Si", 0.3333, 0.1667, 0.3957], ["Si", 0.5, 0.5, 0.3957], ["Si", 0.6667, 0.8333, 0.3957], ["Si", 0.5, 1.0, 0.3957], ["Si", 0.6667, 0.3333, 0.3957], ["Si", 0.8333, 0.6667, 0.3957], ["Si", 0.8333, 0.1667, 0.3957], ["C", 0.1667, 0.6667, 0.3813], ["C", 0.3333, 0.0, 0.3813], ["C", 0.1667, 0.1667, 0.3813], ["C", 0.3333, 0.5, 0.3813], ["C", 0.5, 0.8333, 0.3813], ["C", 0.5, 0.3333, 0.3813], ["C", 0.6667, 0.6667, 0.3813], ["C", 0.8333, 0.0, 0.3813], ["C", 0.6667, 0.1667, 0.3813], ["C", 0.8333, 0.5, 0.3813], ["C", 0.0, 0.8333, 0.3813], ["C", 0.0, 0.3333, 0.3813], ["H", 0.1667, 0.6667, 0.3568], ["H", 0.3333, 0.0, 0.3568], ["H", 0.1667, 0.1667, 0.3568], ["H", 0.3333, 0.5, 0.3568], ["H", 0.5, 0.8333, 0.3568], ["H", 0.5, 0.3333, 0.3568], ["H", 0.6667, 0.6667, 0.3568], ["H", 0.8333, 0.0, 0.3568], ["H", 0.6667, 0.1667, 0.3568], ["H", 0.8333, 0.5, 0.3568], ["H", 0.0, 0.8333, 0.3568], ["H", 0.0, 0.3333, 0.3568], ["Si", 0.0032, 0.506, 0.0005], ["Si", 0.1686, 0.8406, 0.0006], ["Si", 0.0004, 0.0023, 0.0004], ["Si", 0.1651, 0.3334, 0.0017], ["Si", 0.3334, 0.6676, 0.0003], ["Si", 0.3355, 0.1722, 0.9992], ["Si", 0.4976, 0.5015, 0.0011], ["Si", 0.6657, 0.8356, 0.9999], ["Si", 0.5027, 0.0076, 0.9989], ["Si", 0.6722, 0.3391, 0.9987], ["Si", 0.8349, 0.6709, 0.0006], ["Si", 0.8325, 0.1679, 0.9982], ["C", 0.1695, 0.6723, 0.0143], ["C", 0.3356, 0.0048, 0.014], ["C", 0.1671, 0.1677, 0.0147], ["C", 0.3327, 0.5021, 0.0153], ["C", 0.5, 0.837, 0.0134], ["C", 0.5037, 0.3377, 0.0137], ["C", 0.6668, 0.6693, 0.014], ["C", 0.8326, 0.0016, 0.0138], ["C", 0.6685, 0.1712, 0.0138], ["C", 0.8357, 0.5049, 0.0144], ["C", 0.0006, 0.8356, 0.0147], ["C", 0.9981, 0.3354, 0.0139], ["Si", 0.1673, 0.6677, 0.0575], ["Si", 0.334, 0.001, 0.0572], ["Si", 0.1668, 0.1665, 0.0575], ["Si", 0.3332, 0.5004, 0.0579], ["Si", 0.5001, 0.8343, 0.0571], ["Si", 0.5008, 0.3338, 0.0571], ["Si", 0.6668, 0.6672, 0.0575], ["Si", 0.833, 0.0004, 0.0571], ["Si", 0.667, 0.1676, 0.057], ["Si", 0.8335, 0.5006, 0.0575], ["Si", 0.0001, 0.8336, 0.0577], ["Si", 0.9989, 0.3332, 0.0572], ["C", 0.1667, 0.5, 0.0717], ["C", 0.3333, 0.8333, 0.0717], ["C", 0.1667, 1.0, 0.0717], ["C", 0.3333, 0.3333, 0.0717], ["C", 0.5, 0.6667, 0.0717], ["C", 0.5, 0.1667, 0.0717], ["C", 0.6667, 0.5, 0.0717], ["C", 0.8333, 0.8333, 0.0717], ["C", 0.6667, 1.0, 0.0717], ["C", 0.8333, 0.3333, 0.0717], ["C", 0.0, 0.6667, 0.0717], ["C", 0.0, 0.1667, 0.0717], ["Si", 0.1667, 0.5, 0.115], ["Si", 0.3333, 0.8333, 0.115], ["Si", 0.1667, 1.0, 0.115], ["Si", 0.3333, 0.3333, 0.115], ["Si", 0.5, 0.6667, 0.115], ["Si", 0.5, 0.1667, 0.115], ["Si", 0.6667, 0.5, 0.115], ["Si", 0.8333, 0.8333, 0.115], ["Si", 0.6667, 1.0, 0.115], ["Si", 0.8333, 0.3333, 0.115], ["Si", 0.0, 0.6667, 0.115], ["Si", 0.0, 0.1667, 0.115], ["C", 0.1667, 0.6667, 0.1293], ["C", 0.3333, 0.0, 0.1293], ["C", 0.1667, 0.1667, 0.1293], ["C", 0.3333, 0.5, 0.1293], ["C", 0.5, 0.8333, 0.1293], ["C", 0.5, 0.3333, 0.1293], ["C", 0.6667, 0.6667, 0.1293], ["C", 0.8333, 0.0, 0.1293], ["C", 0.6667, 0.1667, 0.1293], ["C", 0.8333, 0.5, 0.1293], ["C", 0.0, 0.8333, 0.1293], ["C", 0.0, 0.3333, 0.1293], ["Si", 0.1667, 0.6667, 0.1724], ["Si", 0.3333, 0.0, 0.1724], ["Si", 0.1667, 0.1667, 0.1724], ["Si", 0.3333, 0.5, 0.1724], ["Si", 0.5, 0.8333, 0.1724], ["Si", 0.5, 0.3333, 0.1724], ["Si", 0.6667, 0.6667, 0.1724], ["Si", 0.8333, 0.0, 0.1724], ["Si", 0.6667, 0.1667, 0.1724], ["Si", 0.8333, 0.5, 0.1724], ["Si", 0.0, 0.8333, 0.1724], ["Si", 0.0, 0.3333, 0.1724], ["C", 1.0, 0.5, 0.1867], ["C", 0.1667, 0.8333, 0.1867], ["C", 0.0, 0.0, 0.1867], ["C", 0.1667, 0.3333, 0.1867], ["C", 0.3333, 0.6667, 0.1867], ["C", 0.3333, 0.1667, 0.1867], ["C", 0.5, 0.5, 0.1867], ["C", 0.6667, 0.8333, 0.1867], ["C", 0.5, 1.0, 0.1867], ["C", 0.6667, 0.3333, 0.1867], ["C", 0.8333, 0.6667, 0.1867], ["C", 0.8333, 0.1667, 0.1867], ["Si", 1.0, 0.5, 0.2299], ["Si", 0.1667, 0.8333, 0.2299], ["Si", 0.0, 0.0, 0.2299], ["Si", 0.1667, 0.3333, 0.2299], ["Si", 0.3333, 0.6667, 0.2299], ["Si", 0.3333, 0.1667, 0.2299], ["Si", 0.5, 0.5, 0.2299], ["Si", 0.6667, 0.8333, 0.2299], ["Si", 0.5, 1.0, 0.2299], ["Si", 0.6667, 0.3333, 0.2299], ["Si", 0.8333, 0.6667, 0.2299], ["Si", 0.8333, 0.1667, 0.2299], ["C", 0.1667, 0.6667, 0.2443], ["C", 0.3333, 0.0, 0.2443], ["C", 0.1667, 0.1667, 0.2443], ["C", 0.3333, 0.5, 0.2443], ["C", 0.5, 0.8333, 0.2443], ["C", 0.5, 0.3333, 0.2443], ["C", 0.6667, 0.6667, 0.2443], ["C", 0.8333, 0.0, 0.2443], ["C", 0.6667, 0.1667, 0.2443], ["C", 0.8333, 0.5, 0.2443], ["C", 0.0, 0.8333, 0.2443], ["C", 0.0, 0.3333, 0.2443], ["H", 0.1667, 0.6667, 0.2687], ["H", 0.3333, 0.0, 0.2687], ["H", 0.1667, 0.1667, 0.2687], ["H", 0.3333, 0.5, 0.2687], ["H", 0.5, 0.8333, 0.2687], ["H", 0.5, 0.3333, 0.2687], ["H", 0.6667, 0.6667, 0.2687], ["H", 0.8333, 0.0, 0.2687], ["H", 0.6667, 0.1667, 0.2687], ["H", 0.8333, 0.5, 0.2687], ["H", 0.0, 0.8333, 0.2687], ["H", 0.0, 0.3333, 0.2687], ["O", 0.5873, 0.1535, 0.8246], ["O", 0.49, 0.5123, 0.9634], ["Lu", 0.6711, 0.0032, 0.9318], ["O", 0.8079, 0.8227, 0.8029], ["O", 0.7627, 0.496, 0.7789], ["O", 0.1684, 0.85, 0.9625], ["O", 0.6553, 0.8254, 0.9614], ["O", 0.182, 0.171, 0.7141], ["O", 0.0965, 0.6309, 0.7673], ["Hf", 0.3257, 0.357, 0.6933], ["O", 0.9936, 0.4733, 0.6621], ["O", 0.174, 0.8493, 0.6619], ["O", 0.5298, 0.2455, 0.892], ["O", 0.3361, 0.1671, 0.6642], ["Lu", 0.7538, 0.8842, 0.8598], ["Lu", 0.3954, 0.0896, 0.9265], ["Hf", 0.0788, 0.4075, 0.874], ["O", 0.0111, 0.5248, 0.9632], ["O", 0.2262, 0.4911, 0.7941], ["O", 0.6289, 0.6438, 0.8526], ["O", 0.1408, 0.1554, 0.7929], ["O", 0.4699, 0.2417, 0.7752], ["O", 0.9163, 0.5239, 0.719], ["O", 0.1835, 0.3151, 0.9005], ["O", 0.8215, 0.1531, 0.9612], ["Lu", 0.6618, 0.2181, 0.7751], ["O", 0.6694, 0.3203, 0.6638], ["O", 0.9381, 0.39, 0.8353], ["Hf", 0.7358, 0.6016, 0.8163], ["O", 0.2257, 0.5838, 0.8514], ["O", 0.3669, 0.4849, 0.7316], ["O", 0.7162, 0.5346, 0.9106], ["O", 0.0092, 0.8173, 0.7131], ["O", 0.826, 0.6701, 0.6627], ["Hf", 0.5288, 0.1816, 0.6946], ["O", 0.0723, 0.2548, 0.8463], ["O", 0.0193, 0.6923, 0.916], ["O", 0.8897, 0.3726, 0.8985], ["Lu", 0.4849, 0.8285, 0.6937], ["Lu", 0.5549, 0.4677, 0.75], ["Lu", 0.7267, 0.2563, 0.862], ["Lu", 0.0899, 0.608, 0.8164], ["O", 0.2565, 0.835, 0.8104], ["O", 0.3425, 0.0088, 0.7165], ["O", 0.6934, 0.4392, 0.8464], ["O", 0.1889, 0.5483, 0.9114], ["Hf", 0.5566, 0.4382, 0.8775], ["O", 0.7399, 0.6647, 0.736], ["O", 0.9973, 0.989, 0.9634], ["O", 0.0689, 0.8621, 0.77], ["Hf", 0.2132, 0.5297, 0.7493], ["O", 0.6798, 0.2085, 0.7253], ["O", 0.9952, 0.9811, 0.665], ["O", 0.6525, 0.8222, 0.6639], ["O", 0.4829, 0.5551, 0.9062], ["Hf", 0.0492, 0.9208, 0.8123], ["O", 0.7082, 0.0433, 0.8817], ["Lu", 0.4084, 0.5805, 0.8301], ["O", 0.5112, 0.0179, 0.9613], ["O", 0.8363, 0.1637, 0.6649], ["Hf", 0.2183, 0.7273, 0.932], ["O", 0.1718, 0.3362, 0.6637], ["O", 0.8028, 0.1234, 0.7861], ["O", 0.1685, 0.3353, 0.965], ["O", 0.325, 0.6568, 0.9623], ["Hf", 0.921, 0.661, 0.7498], ["Hf", 0.4602, 0.9448, 0.8211], ["O", 0.1749, 0.018, 0.908], ["Lu", 0.7983, 0.8182, 0.6968], ["O", 0.8065, 0.8383, 0.9099], ["Hf", 0.8573, 0.4832, 0.9314], ["Lu", 0.688, 0.9056, 0.7734], ["Lu", 0.8953, 0.315, 0.7004], ["Hf", 0.2926, 0.4607, 0.9329], ["O", 0.0362, 0.3502, 0.7401], ["O", 0.5062, 0.9705, 0.7768], ["O", 0.9756, 0.9667, 0.8523], ["Lu", 0.9997, 0.6555, 0.6806], ["O", 0.3769, 0.8857, 0.9112], ["O", 0.6977, 0.3559, 0.9615], ["O", 0.9556, 0.7044, 0.8251], ["O", 0.5498, 0.8217, 0.8249], ["O", 0.375, 0.3581, 0.849], ["Hf", 0.6562, 0.6589, 0.9348], ["Lu", 0.1708, 0.1496, 0.87], ["O", 0.5038, 0.0072, 0.6649], ["O", 0.5114, 0.5013, 0.7979], ["Lu", 0.2776, 0.8718, 0.7572], ["O", 0.3329, 0.6724, 0.6642], ["O", 0.4836, 0.4892, 0.6634], ["Lu", 0.0207, 0.2652, 0.7993], ["O", 0.672, 0.8818, 0.7261], ["O", 0.831, 0.6752, 0.962], ["Hf", 0.3455, 0.25, 0.8067], ["O", 0.3277, 0.7335, 0.7315], ["Hf", 0.0044, 0.8723, 0.9298], ["O", 0.3451, 0.1804, 0.9627], ["O", 0.4911, 0.3302, 0.7124], ["O", 0.2583, 0.0689, 0.8322], ["Hf", 0.1687, 0.0065, 0.6936]]}, "structure_after_r2scan": {"lattice_angstrom": [[9.228, 5.328, 0.0], [-9.228, 5.328, 0.0], [0.0, 0.0, 43.807]], "sites_fractional": [["Si", 0.9981, 0.4898, 0.624], ["Si", 0.169, 0.8354, 0.6239], ["Si", 0.9972, 0.995, 0.6269], ["Si", 0.1659, 0.3321, 0.6261], ["Si", 0.3314, 0.6641, 0.6268], ["Si", 0.3339, 0.166, 0.6252], ["Si", 0.4956, 0.4967, 0.6264], ["Si", 0.6623, 0.829, 0.6258], ["Si", 0.5017, 0.0003, 0.6259], ["Si", 0.6672, 0.3296, 0.626], ["Si", 0.8279, 0.6643, 0.6246], ["Si", 0.8325, 0.1617, 0.6271], ["C", 0.1645, 0.6639, 0.6118], ["C", 0.3358, 0.001, 0.6111], ["C", 0.165, 0.1632, 0.6124], ["C", 0.3313, 0.4987, 0.6113], ["C", 0.498, 0.8322, 0.6118], ["C", 0.5005, 0.3319, 0.6119], ["C", 0.6622, 0.6633, 0.6113], ["C", 0.8316, 0.9953, 0.6123], ["C", 0.6675, 0.1645, 0.6114], ["C", 0.8324, 0.4978, 0.6116], ["C", 0.9985, 0.8309, 0.611], ["C", 0.9986, 0.3265, 0.6107], ["Si", 0.1663, 0.6659, 0.5683], ["Si", 0.3343, 0.0006, 0.568], ["Si", 0.1661, 0.1659, 0.5686], ["Si", 0.3329, 0.5, 0.5685], ["Si", 0.4998, 0.8332, 0.5685], ["Si", 0.5, 0.333, 0.5685], ["Si", 0.6654, 0.666, 0.5682], ["Si", 0.8331, 0.9993, 0.5687], ["Si", 0.6668, 0.166, 0.5684], ["Si", 0.8329, 0.4994, 0.5682], ["Si", 0.9995, 0.8331, 0.5681], ["Si", 0.9997, 0.3317, 0.568], ["C", 0.1667, 0.5, 0.5538], ["C", 0.3333, 0.8333, 0.5538], ["C", 0.1667, 1.0, 0.5538], ["C", 0.3333, 0.3333, 0.5538], ["C", 0.5, 0.6667, 0.5538], ["C", 0.5, 0.1667, 0.5538], ["C", 0.6667, 0.5, 0.5538], ["C", 0.8333, 0.8333, 0.5538], ["C", 0.6667, 1.0, 0.5538], ["C", 0.8333, 0.3333, 0.5538], ["C", 0.0, 0.6667, 0.5538], ["C", 0.0, 0.1667, 0.5538], ["Si", 0.1667, 0.5, 0.5106], ["Si", 0.3333, 0.8333, 0.5106], ["Si", 0.1667, 1.0, 0.5106], ["Si", 0.3333, 0.3333, 0.5106], ["Si", 0.5, 0.6667, 0.5106], ["Si", 0.5, 0.1667, 0.5106], ["Si", 0.6667, 0.5, 0.5106], ["Si", 0.8333, 0.8333, 0.5106], ["Si", 0.6667, 1.0, 0.5106], ["Si", 0.8333, 0.3333, 0.5106], ["Si", 0.0, 0.6667, 0.5106], ["Si", 0.0, 0.1667, 0.5106], ["C", 0.1667, 0.6667, 0.4962], ["C", 0.3333, 0.0, 0.4962], ["C", 0.1667, 0.1667, 0.4962], ["C", 0.3333, 0.5, 0.4962], ["C", 0.5, 0.8333, 0.4962], ["C", 0.5, 0.3333, 0.4962], ["C", 0.6667, 0.6667, 0.4962], ["C", 0.8333, 0.0, 0.4962], ["C", 0.6667, 0.1667, 0.4962], ["C", 0.8333, 0.5, 0.4962], ["C", 0.0, 0.8333, 0.4962], ["C", 0.0, 0.3333, 0.4962], ["Si", 0.1667, 0.6667, 0.4531], ["Si", 0.3333, 0.0, 0.4531], ["Si", 0.1667, 0.1667, 0.4531], ["Si", 0.3333, 0.5, 0.4531], ["Si", 0.5, 0.8333, 0.4531], ["Si", 0.5, 0.3333, 0.4531], ["Si", 0.6667, 0.6667, 0.4531], ["Si", 0.8333, 0.0, 0.4531], ["Si", 0.6667, 0.1667, 0.4531], ["Si", 0.8333, 0.5, 0.4531], ["Si", 0.0, 0.8333, 0.4531], ["Si", 0.0, 0.3333, 0.4531], ["C", 1.0, 0.5, 0.4389], ["C", 0.1667, 0.8333, 0.4389], ["C", 0.0, 0.0, 0.4389], ["C", 0.1667, 0.3333, 0.4389], ["C", 0.3333, 0.6667, 0.4389], ["C", 0.3333, 0.1667, 0.4389], ["C", 0.5, 0.5, 0.4389], ["C", 0.6667, 0.8333, 0.4389], ["C", 0.5, 1.0, 0.4389], ["C", 0.6667, 0.3333, 0.4389], ["C", 0.8333, 0.6667, 0.4389], ["C", 0.8333, 0.1667, 0.4389], ["Si", 1.0, 0.5, 0.3957], ["Si", 0.1667, 0.8333, 0.3957], ["Si", 0.0, 0.0, 0.3957], ["Si", 0.1667, 0.3333, 0.3957], ["Si", 0.3333, 0.6667, 0.3957], ["Si", 0.3333, 0.1667, 0.3957], ["Si", 0.5, 0.5, 0.3957], ["Si", 0.6667, 0.8333, 0.3957], ["Si", 0.5, 1.0, 0.3957], ["Si", 0.6667, 0.3333, 0.3957], ["Si", 0.8333, 0.6667, 0.3957], ["Si", 0.8333, 0.1667, 0.3957], ["C", 0.1667, 0.6667, 0.3813], ["C", 0.3333, 0.0, 0.3813], ["C", 0.1667, 0.1667, 0.3813], ["C", 0.3333, 0.5, 0.3813], ["C", 0.5, 0.8333, 0.3813], ["C", 0.5, 0.3333, 0.3813], ["C", 0.6667, 0.6667, 0.3813], ["C", 0.8333, 0.0, 0.3813], ["C", 0.6667, 0.1667, 0.3813], ["C", 0.8333, 0.5, 0.3813], ["C", 0.0, 0.8333, 0.3813], ["C", 0.0, 0.3333, 0.3813], ["H", 0.1667, 0.6667, 0.3568], ["H", 0.3333, 0.0, 0.3568], ["H", 0.1667, 0.1667, 0.3568], ["H", 0.3333, 0.5, 0.3568], ["H", 0.5, 0.8333, 0.3568], ["H", 0.5, 0.3333, 0.3568], ["H", 0.6667, 0.6667, 0.3568], ["H", 0.8333, 0.0, 0.3568], ["H", 0.6667, 0.1667, 0.3568], ["H", 0.8333, 0.5, 0.3568], ["H", 0.0, 0.8333, 0.3568], ["H", 0.0, 0.3333, 0.3568], ["Si", 0.0031, 0.5047, 0.0004], ["Si", 0.168, 0.8394, 0.0005], ["Si", 0.0001, 0.0013, 0.0002], ["Si", 0.1648, 0.3321, 0.0013], ["Si", 0.3333, 0.6664, 0.0002], ["Si", 0.3352, 0.171, 0.9989], ["Si", 0.4969, 0.5, 0.0011], ["Si", 0.6657, 0.8343, 0.0], ["Si", 0.5029, 0.0059, 0.9987], ["Si", 0.6713, 0.3374, 0.9987], ["Si", 0.8346, 0.669, 0.0006], ["Si", 0.8332, 0.1677, 0.9984], ["C", 0.1694, 0.6715, 0.0141], ["C", 0.3357, 0.0037, 0.0137], ["C", 0.1669, 0.1667, 0.0144], ["C", 0.3323, 0.5008, 0.0151], ["C", 0.5, 0.8359, 0.0133], ["C", 0.503, 0.3363, 0.0136], ["C", 0.6666, 0.6679, 0.0139], ["C", 0.8328, 0.0009, 0.0137], ["C", 0.6682, 0.1699, 0.0136], ["C", 0.8354, 0.5034, 0.0142], ["C", 0.0002, 0.8346, 0.0145], ["C", 0.9987, 0.3349, 0.0138], ["Si", 0.1673, 0.6676, 0.0574], ["Si", 0.334, 0.0008, 0.0571], ["Si", 0.1667, 0.1663, 0.0574], ["Si", 0.333, 0.5001, 0.0578], ["Si", 0.4999, 0.834, 0.0571], ["Si", 0.5006, 0.3335, 0.0571], ["Si", 0.6668, 0.6669, 0.0575], ["Si", 0.8331, 0.0003, 0.0571], ["Si", 0.6668, 0.1673, 0.0569], ["Si", 0.8334, 0.5003, 0.0574], ["Si", 0.0, 0.8333, 0.0576], ["Si", 0.999, 0.3331, 0.0572], ["C", 0.1667, 0.5, 0.0717], ["C", 0.3333, 0.8333, 0.0717], ["C", 0.1667, 1.0, 0.0717], ["C", 0.3333, 0.3333, 0.0717], ["C", 0.5, 0.6667, 0.0717], ["C", 0.5, 0.1667, 0.0717], ["C", 0.6667, 0.5, 0.0717], ["C", 0.8333, 0.8333, 0.0717], ["C", 0.6667, 1.0, 0.0717], ["C", 0.8333, 0.3333, 0.0717], ["C", 0.0, 0.6667, 0.0717], ["C", 0.0, 0.1667, 0.0717], ["Si", 0.1667, 0.5, 0.115], ["Si", 0.3333, 0.8333, 0.115], ["Si", 0.1667, 1.0, 0.115], ["Si", 0.3333, 0.3333, 0.115], ["Si", 0.5, 0.6667, 0.115], ["Si", 0.5, 0.1667, 0.115], ["Si", 0.6667, 0.5, 0.115], ["Si", 0.8333, 0.8333, 0.115], ["Si", 0.6667, 1.0, 0.115], ["Si", 0.8333, 0.3333, 0.115], ["Si", 0.0, 0.6667, 0.115], ["Si", 0.0, 0.1667, 0.115], ["C", 0.1667, 0.6667, 0.1293], ["C", 0.3333, 0.0, 0.1293], ["C", 0.1667, 0.1667, 0.1293], ["C", 0.3333, 0.5, 0.1293], ["C", 0.5, 0.8333, 0.1293], ["C", 0.5, 0.3333, 0.1293], ["C", 0.6667, 0.6667, 0.1293], ["C", 0.8333, 0.0, 0.1293], ["C", 0.6667, 0.1667, 0.1293], ["C", 0.8333, 0.5, 0.1293], ["C", 0.0, 0.8333, 0.1293], ["C", 0.0, 0.3333, 0.1293], ["Si", 0.1667, 0.6667, 0.1724], ["Si", 0.3333, 0.0, 0.1724], ["Si", 0.1667, 0.1667, 0.1724], ["Si", 0.3333, 0.5, 0.1724], ["Si", 0.5, 0.8333, 0.1724], ["Si", 0.5, 0.3333, 0.1724], ["Si", 0.6667, 0.6667, 0.1724], ["Si", 0.8333, 0.0, 0.1724], ["Si", 0.6667, 0.1667, 0.1724], ["Si", 0.8333, 0.5, 0.1724], ["Si", 0.0, 0.8333, 0.1724], ["Si", 0.0, 0.3333, 0.1724], ["C", 1.0, 0.5, 0.1867], ["C", 0.1667, 0.8333, 0.1867], ["C", 0.0, 0.0, 0.1867], ["C", 0.1667, 0.3333, 0.1867], ["C", 0.3333, 0.6667, 0.1867], ["C", 0.3333, 0.1667, 0.1867], ["C", 0.5, 0.5, 0.1867], ["C", 0.6667, 0.8333, 0.1867], ["C", 0.5, 1.0, 0.1867], ["C", 0.6667, 0.3333, 0.1867], ["C", 0.8333, 0.6667, 0.1867], ["C", 0.8333, 0.1667, 0.1867], ["Si", 1.0, 0.5, 0.2299], ["Si", 0.1667, 0.8333, 0.2299], ["Si", 0.0, 0.0, 0.2299], ["Si", 0.1667, 0.3333, 0.2299], ["Si", 0.3333, 0.6667, 0.2299], ["Si", 0.3333, 0.1667, 0.2299], ["Si", 0.5, 0.5, 0.2299], ["Si", 0.6667, 0.8333, 0.2299], ["Si", 0.5, 1.0, 0.2299], ["Si", 0.6667, 0.3333, 0.2299], ["Si", 0.8333, 0.6667, 0.2299], ["Si", 0.8333, 0.1667, 0.2299], ["C", 0.1667, 0.6667, 0.2443], ["C", 0.3333, 0.0, 0.2443], ["C", 0.1667, 0.1667, 0.2443], ["C", 0.3333, 0.5, 0.2443], ["C", 0.5, 0.8333, 0.2443], ["C", 0.5, 0.3333, 0.2443], ["C", 0.6667, 0.6667, 0.2443], ["C", 0.8333, 0.0, 0.2443], ["C", 0.6667, 0.1667, 0.2443], ["C", 0.8333, 0.5, 0.2443], ["C", 0.0, 0.8333, 0.2443], ["C", 0.0, 0.3333, 0.2443], ["H", 0.1667, 0.6667, 0.2687], ["H", 0.3333, 0.0, 0.2687], ["H", 0.1667, 0.1667, 0.2687], ["H", 0.3333, 0.5, 0.2687], ["H", 0.5, 0.8333, 0.2687], ["H", 0.5, 0.3333, 0.2687], ["H", 0.6667, 0.6667, 0.2687], ["H", 0.8333, 0.0, 0.2687], ["H", 0.6667, 0.1667, 0.2687], ["H", 0.8333, 0.5, 0.2687], ["H", 0.0, 0.8333, 0.2687], ["H", 0.0, 0.3333, 0.2687], ["O", 0.5966, 0.1536, 0.8239], ["O", 0.4894, 0.5096, 0.9632], ["Lu", 0.6774, 0.0017, 0.9328], ["O", 0.8125, 0.8206, 0.8006], ["O", 0.7605, 0.4884, 0.7785], ["O", 0.1654, 0.8468, 0.9622], ["O", 0.6568, 0.8238, 0.9616], ["O", 0.1846, 0.1684, 0.7143], ["O", 0.0939, 0.6207, 0.7676], ["Hf", 0.3236, 0.3552, 0.6931], ["O", 0.9928, 0.4738, 0.6614], ["O", 0.1743, 0.849, 0.6615], ["O", 0.5254, 0.2405, 0.8914], ["O", 0.3355, 0.165, 0.664], ["Lu", 0.7542, 0.8787, 0.8618], ["Lu", 0.3931, 0.083, 0.9266], ["Hf", 0.0768, 0.3995, 0.8754], ["O", 0.0112, 0.5236, 0.963], ["O", 0.2201, 0.4749, 0.7938], ["O", 0.6296, 0.6399, 0.852], ["O", 0.1309, 0.1473, 0.794], ["O", 0.4657, 0.2339, 0.7749], ["O", 0.913, 0.5232, 0.7186], ["O", 0.1943, 0.3148, 0.9], ["O", 0.8248, 0.156, 0.9613], ["Lu", 0.6649, 0.2214, 0.7743], ["O", 0.6689, 0.3182, 0.6635], ["O", 0.9383, 0.3854, 0.8359], ["Hf", 0.7362, 0.5957, 0.8161], ["O", 0.2243, 0.5676, 0.8513], ["O", 0.3722, 0.4867, 0.7314], ["O", 0.7139, 0.53, 0.9104], ["O", 0.0108, 0.8163, 0.7135], ["O", 0.8258, 0.6687, 0.6624], ["Hf", 0.5281, 0.1802, 0.6943], ["O", 0.0496, 0.2304, 0.8499], ["O", 0.0157, 0.6871, 0.9157], ["O", 0.8876, 0.3677, 0.8991], ["Lu", 0.4853, 0.8288, 0.6929], ["Lu", 0.5561, 0.4673, 0.7492], ["Lu", 0.7237, 0.253, 0.8629], ["Lu", 0.0931, 0.6052, 0.8166], ["O", 0.2687, 0.8228, 0.8103], ["O", 0.3443, 0.0039, 0.7161], ["O", 0.6926, 0.4358, 0.8465], ["O", 0.1855, 0.5414, 0.9118], ["Hf", 0.5553, 0.4362, 0.8776], ["O", 0.7418, 0.6631, 0.7357], ["O", 0.9956, 0.9865, 0.9631], ["O", 0.0792, 0.8603, 0.7704], ["Hf", 0.2141, 0.5248, 0.7487], ["O", 0.6793, 0.2068, 0.7248], ["O", 0.9963, 0.9798, 0.6649], ["O", 0.6527, 0.8209, 0.6635], ["O", 0.4853, 0.5565, 0.9058], ["Hf", 0.0404, 0.9175, 0.811], ["O", 0.7019, 0.0373, 0.8819], ["Lu", 0.4106, 0.5773, 0.8294], ["O", 0.5116, 0.013, 0.9608], ["O", 0.8338, 0.1598, 0.6639], ["Hf", 0.2129, 0.7197, 0.9324], ["O", 0.1716, 0.334, 0.6633], ["O", 0.811, 0.1296, 0.7838], ["O", 0.167, 0.333, 0.9645], ["O", 0.3251, 0.6549, 0.9621], ["Hf", 0.923, 0.6587, 0.7497], ["Hf", 0.4694, 0.9435, 0.8211], ["O", 0.1741, 0.0141, 0.9079], ["Lu", 0.8003, 0.8173, 0.6959], ["O", 0.8044, 0.8359, 0.9101], ["Hf", 0.8549, 0.4797, 0.9318], ["Lu", 0.6925, 0.9091, 0.7723], ["Lu", 0.8907, 0.3142, 0.6983], ["Hf", 0.2947, 0.4588, 0.9333], ["O", 0.051, 0.3586, 0.7323], ["O", 0.5128, 0.9697, 0.7766], ["O", 0.9732, 0.954, 0.853], ["Lu", 0.0006, 0.6557, 0.6803], ["O", 0.3649, 0.8775, 0.9104], ["O", 0.6946, 0.3527, 0.9614], ["O", 0.9555, 0.6987, 0.8235], ["O", 0.5573, 0.8193, 0.8241], ["O", 0.3727, 0.3536, 0.8479], ["Hf", 0.6557, 0.6549, 0.9353], ["Lu", 0.1718, 0.1411, 0.8698], ["O", 0.503, 0.0064, 0.6642], ["O", 0.513, 0.5001, 0.7971], ["Lu", 0.2847, 0.87, 0.7572], ["O", 0.3337, 0.6725, 0.6638], ["O", 0.4819, 0.4866, 0.6633], ["Lu", 0.0169, 0.2622, 0.8036], ["O", 0.6733, 0.8811, 0.7254], ["O", 0.831, 0.671, 0.9617], ["Hf", 0.3406, 0.2437, 0.8059], ["O", 0.3279, 0.7292, 0.7312], ["Hf", 0.0046, 0.8685, 0.9302], ["O", 0.3445, 0.1778, 0.9623], ["O", 0.4912, 0.3286, 0.7119], ["O", 0.2581, 0.0628, 0.8308], ["Hf", 0.1703, 0.0045, 0.6934]]}, "definitions": "The barrier for holes is the channel's valence edge less the insulator's, and that for electrons is the insulator's conduction edge less the channel's. By our own rule, the glass's valence edge passes over one filled level for every 20 anions, which in oxides usually puts it 0.2 to 0.7 eV under the highest, and with nitrogen can put it further. Its conduction edge passes over up to as many empty levels that are spread over fewer than ten atoms.", "run_times": ["r²SCAN and HSE06 on the channel's crystal (8 atoms): 8 s on 16 vCPUs (Intel Xeon).", "melt, quench and vibrations of the glass with PET-MAD, 6 runs (99 atoms): 1,200 to 2,535 s each on 4 vCPUs (AMD EPYC, Intel Xeon).", "r²SCAN relaxation of the glass in the DFT code, 6 runs (99 atoms): 207 to 644 s each on 16 vCPUs (AMD EPYC, Intel Xeon).", "levels of the glass in the DFT code, once with HSE06 and twice with dielectric-dependent PBE0, 6 runs (99 atoms): 538 to 1,775 s each on 16 vCPUs (AMD EPYC, Intel Xeon).", "melt and quench of the insulator on the channel with PET-MAD, 10 runs (268 atoms): 843 to 1,823 s each on 16 vCPUs (AMD EPYC, Intel Xeon).", "r²SCAN relaxation of the stack in the DFT code, 10 runs (364 atoms): 290 to 634 s each on 16 vCPUs (Intel Xeon)."]}